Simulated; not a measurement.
{"material": "amorphous SiO₂/largely crystalline HfO₂ with an oxide layer of 75% Ca and 25% La", "family": "dipole layers between amorphous silica and largely crystalline hafnia", "design": {"dopant": "La", "codopant": "Ca", "share": 75}, "added_cations_1e14_per_cm2": {"Ca": 5.44, "La": 1.81}, "method": "Learned potentials made this structure. NEP89 quenched the two films, and PET-MAD relaxed them, and then, with every mass set to 25 u, melted the middle of the stack at 5000 K, held it at 3200 K for 4.5 ps, cooled it to 1400 K in 9 ps and then to 100 K, and relaxed it. r²SCAN at 500 eV (PAW, Γ point, dipole correction) then relaxed it for up to 12 steps, towards 0.12 eV/Å. Atoms tagged 0 stayed where the potentials put them, and those tagged 2 moved as one body. The undoped stacks' and crystalline oxides' values were calculated beforehand in the DFT code, with the same PAW files. A threshold shift is the vacuum step of a blank, which is the same stack with a layer of HfO₂, less this stack's.", "check_against_measurements": "This method missed its check: for six elements, differences between mean shifts were 0.32 V off, where 0.25 was allowed and predicting no change gives 0.44. That supports a large change's direction, and not its size. The other quantities are unchecked. No measured shift was compared for Ca.", "limits": "There is no silicon channel, gate metal or fixed charge, and the layer was put at the interface by hand. The potentials have no explicit long-range electrostatics. PET-MAD's energies favour large dipoles more than r²SCAN's do, so it probably exaggerates differences between layers. The slab's free faces can set its gap. The melt's height is fixed by an assumed volume for each oxide, which the added thickness mostly repeats.", "note": "This is one small glass. Its step scatters from glass to glass by 0.6 to 1.2 V, depending on the layer, so only the mean of many is a prediction. A state's shares are as the DFT code divides it among the atoms, and another division would give other shares.", "zero_of_the_shifts": "The blank only adds HfO₂ to HfO₂, which should shift nothing, yet its vacuum step lies 0.26 ± 0.05 V from that of the stack with no layer, for an unknown cause. So the zero of these shifts is unsure by about that much, and those from the blank were mostly more negative than the measured ones.", "threshold_shift_of_all_cells_V": {"mean": -0.811, "standard_error": 0.077, "cells": 128, "mean_from_the_stack_with_no_layer": -0.547}, "r2SCAN": {"vacuum_step_hafnia_less_silica_eV": -0.973, "slab_gap_eV": 4.504, "highest_filled_state_shares": {"Si": 0.01, "O": 0.95, "Hf": 0.02, "Ca": 0.02, "La": 0.0}, "lowest_empty_state_shares": {"Si": 0.0, "O": 0.41, "Hf": 0.58, "Ca": 0.01, "La": 0.0}, "threshold_shift_V": -0.868, "largest_force_left_eV_per_angstrom": 0.098, "dopants": {"Ca": {"effective_coordination_number": 4.77, "oxygen_bond_angstrom": 2.364, "share_of_its_oxygens_on_Si": 0.67, "share_of_its_oxygens_on_Hf": 0.44}, "La": {"effective_coordination_number": 6.46, "oxygen_bond_angstrom": 2.492, "share_of_its_oxygens_on_Si": 0.77, "share_of_its_oxygens_on_Hf": 0.31}}, "Si_O_Si_bridges": 40, "oxygens_on_one_Si": 16, "O_O_bonds": 0}, "structure_from_the_learned_potentials": {"cell_angstrom": [10.5, 10.5, 29.0], "elements": "Si O O O O Si Si O O O Si O Si O O Si Si O Si Si O O O O O O O Si O O Si O O O O O O O Si O Si Si O O Si O Si O O O O Si O O O O Si O O O Si O O Si O O Si O O Si Si Si O O O O Hf O O Hf Hf O O O O O Hf O O O O O Hf O O O Hf O O O O O O Hf O O Hf Hf Hf O O O O O Hf O O Hf Hf Hf O O Hf O O Hf O O O O Hf Hf O O Hf O Hf O Hf Hf O Hf Hf O Ca O O Ca Ca O Ca O La O O La O O Ca O Ca", "tags": "11111010010010001101010101001101001111001001101010010010000111100101101111211121121112111212112221221111212212122111111222222121212211222212222211111111111111111", "positions_angstrom": [[5.026, 6.133, 16.328], [8.627, 8.477, 10.12], [4.349, 1.199, 12.37], [7.452, 0.687, 15.754], [8.183, 4.8, 12.87], [1.683, 9.349, 5.979], [9.137, 6.988, 9.641], [3.358, 4.165, 8.575], [4.925, 0.256, 5.737], [9.933, 1.516, 15.49], [9.61, 0.079, 6.164], [5.833, 0.377, 8.204], [3.126, 1.741, 11.53], [0.012, 7.313, 8.856], [5.95, 8.423, 5.407], [5.747, 9.278, 8.474], [8.082, 1.61, 10.041], [2.338, 3.096, 12.038], [7.364, 8.308, 6.252], [7.526, 3.305, 12.665], [2.105, 6.207, 7.823], [9.447, 0.656, 10.286], [8.967, 1.576, 5.986], [3.984, 4.876, 16.312], [4.511, 8.769, 7.528], [5.243, 8.849, 9.952], [7.072, 8.589, 7.835], [4.584, 9.181, 5.934], [8.442, 9.912, 12.366], [1.895, 0.645, 11.822], [1.116, 0.447, 8.284], [5.976, 3.424, 12.971], [8.209, 4.13, 6.676], [3.106, 8.949, 5.256], [0.323, 4.58, 12.554], [2.86, 5.553, 12.874], [8.117, 2.817, 11.186], [0.239, 9.172, 11.657], [8.014, 2.541, 6.908], [8.266, 6.064, 8.576], [6.692, 9.779, 15.373], [0.682, 6.831, 7.451], [0.907, 7.991, 6.373], [2.881, 8.673, 11.194], [9.249, 9.701, 11.015], [1.533, 2.036, 8.269], [8.37, 1.995, 15.441], [8.243, 2.182, 8.48], [1.715, 5.108, 10.392], [2.145, 10.183, 7.291], [6.48, 2.259, 6.5], [1.668, 9.717, 11.084], [10.131, 0.107, 7.721], [10.202, 5.732, 6.795], [8.313, 2.358, 13.788], [7.892, 6.78, 6.082], [8.597, 5.654, 7.026], [3.987, 2.076, 7.309], [8.492, 9.428, 5.844], [9.403, 6.172, 11.001], [1.893, 4.696, 11.98], [3.784, 6.536, 9.798], [6.873, 0.662, 10.46], [5.31, 1.259, 6.941], [0.48, 10.253, 5.285], [3.462, 1.917, 9.951], [3.064, 2.584, 8.507], [1.381, 10.092, 9.584], [5.1, 7.522, 12.028], [2.675, 5.5, 9.142], [4.202, 7.785, 10.741], [9.528, 5.646, 12.534], [0.24, 0.375, 20.127], [5.478, 3.274, 18.222], [1.976, 9.24, 21.93], [3.953, 7.795, 19.404], [7.252, 9.423, 18.444], [7.049, 7.864, 19.725], [8.974, 9.24, 21.929], [1.343, 1.946, 16.372], [2.098, 6.869, 19.529], [3.726, 8.914, 23.743], [0.004, 8.285, 15.966], [1.485, 0.247, 17.696], [7.27, 0.082, 20.152], [1.972, 1.267, 21.728], [0.197, 4.335, 18.179], [0.131, 5.351, 20.029], [3.788, 5.3, 20.006], [5.475, 3.988, 21.929], [7.232, 2.524, 19.763], [8.976, 3.992, 21.932], [5.446, 6.535, 19.655], [1.994, 1.581, 14.574], [3.725, 1.221, 23.683], [0.224, 6.473, 23.693], [3.727, 10.353, 22.212], [3.641, 2.511, 19.728], [7.225, 6.472, 23.688], [1.976, 3.992, 21.927], [8.76, 7.999, 17.912], [9.32, 2.931, 18.585], [3.674, 0.016, 20.044], [5.422, 1.545, 19.593], [0.228, 3.662, 23.742], [8.972, 10.492, 18.14], [5.475, 7.768, 23.319], [0.224, 10.355, 22.213], [7.392, 3.917, 18.288], [7.224, 3.662, 23.744], [0.17, 7.889, 19.601], [0.224, 8.916, 23.742], [8.973, 1.268, 21.732], [1.497, 2.812, 18.546], [3.494, 3.775, 18.076], [8.935, 5.447, 17.9], [0.717, 3.921, 16.276], [8.927, 1.298, 19.666], [8.935, 6.74, 19.578], [8.974, 7.768, 23.319], [8.976, 6.519, 21.735], [3.726, 6.472, 23.691], [5.474, 2.516, 23.318], [5.473, 1.267, 21.732], [0.225, 1.222, 23.685], [2.086, 1.133, 19.604], [7.223, 8.913, 23.743], [1.906, 8.034, 17.846], [5.473, 6.515, 21.735], [9.665, 6.759, 13.669], [8.975, 2.517, 23.318], [1.974, 7.769, 23.322], [2.007, 5.423, 18.112], [7.275, 5.274, 20.003], [0.225, 5.107, 22.22], [5.476, 9.238, 21.926], [3.726, 5.106, 22.217], [7.226, 1.221, 23.689], [0.148, 9.044, 17.8], [7.226, 5.104, 22.217], [1.974, 6.519, 21.738], [1.975, 2.517, 23.314], [7.226, 10.355, 22.215], [3.725, 3.663, 23.742], [0.33, 2.201, 13.285], [3.325, 2.277, 16.761], [6.447, 8.817, 16.675], [2.047, 6.477, 16.052], [9.845, 9.005, 13.934], [6.113, 6.079, 15.126], [4.289, 1.849, 14.621], [7.678, 8.802, 14.535], [8.224, 6.863, 15.836], [5.622, 0.196, 18.173], [5.963, 5.958, 17.715], [6.064, 9.949, 12.221], [4.063, 7.422, 16.259], [5.389, 10.267, 14.556], [5.124, 5.556, 13.156], [7.836, 3.219, 16.351], [3.848, 9.247, 17.626]]}, "structure_after_r2SCAN": {"cell_angstrom": [10.5, 10.5, 29.0], "elements": "Si O O O O Si Si O O O Si O Si O O Si Si O Si Si O O O O O O O Si O O Si O O O O O O O Si O Si Si O O Si O Si O O O O Si O O O O Si O O O Si O O Si O O Si O O Si Si Si O O O O Hf O O Hf Hf O O O O O Hf O O O O O Hf O O O Hf O O O O O O Hf O O Hf Hf Hf O O O O O Hf O O Hf Hf Hf O O Hf O O Hf O O O O Hf Hf O O Hf O Hf O Hf Hf O Hf Hf O Ca O O Ca Ca O Ca O La O O La O O Ca O Ca", "tags": "11111010010010001101010101001101001111001001101010010010000111100101101111211121121112111212112221221111212212122111111222222121212211222212222211111111111111111", "positions_angstrom": [[5.192, 5.711, 16.143], [8.646, 8.436, 10.189], [4.471, 1.073, 12.277], [7.741, 0.2, 15.451], [8.26, 4.648, 12.857], [1.683, 9.349, 5.979], [9.148, 6.962, 9.651], [3.358, 4.165, 8.575], [4.925, 0.256, 5.737], [10.135, 1.119, 15.235], [9.61, 0.079, 6.164], [5.833, 0.377, 8.204], [3.239, 1.67, 11.492], [0.012, 7.313, 8.856], [5.95, 8.423, 5.407], [5.747, 9.278, 8.474], [8.131, 1.529, 10.001], [2.496, 3.058, 11.993], [7.364, 8.308, 6.252], [7.597, 3.151, 12.656], [2.105, 6.207, 7.823], [9.549, 0.653, 10.264], [8.967, 1.576, 5.986], [4.189, 4.427, 16.1], [4.511, 8.769, 7.528], [5.246, 8.82, 9.942], [7.072, 8.589, 7.835], [4.584, 9.181, 5.934], [8.547, 9.99, 12.387], [1.971, 0.613, 11.749], [1.116, 0.447, 8.284], [6.056, 3.252, 13.016], [8.209, 4.13, 6.676], [3.106, 8.949, 5.256], [0.365, 4.408, 12.464], [2.838, 5.485, 12.951], [8.072, 2.728, 11.13], [0.282, 9.149, 11.633], [8.014, 2.541, 6.908], [8.266, 6.064, 8.576], [6.774, 9.4, 15.175], [0.682, 6.831, 7.451], [0.907, 7.991, 6.373], [2.903, 8.61, 11.174], [9.293, 9.71, 11.016], [1.533, 2.036, 8.269], [8.566, 1.588, 15.25], [8.243, 2.182, 8.48], [1.751, 5.111, 10.414], [2.145, 10.183, 7.291], [6.48, 2.259, 6.5], [1.709, 9.674, 11.047], [10.131, 0.107, 7.721], [10.202, 5.732, 6.795], [8.455, 2.162, 13.672], [7.892, 6.78, 6.082], [8.597, 5.654, 7.026], [3.987, 2.076, 7.309], [8.492, 9.428, 5.844], [9.41, 6.062, 10.957], [1.945, 4.617, 11.978], [3.82, 6.504, 9.759], [7.022, 0.445, 10.36], [5.31, 1.259, 6.941], [0.48, 10.253, 5.285], [3.524, 1.883, 9.908], [3.064, 2.584, 8.507], [1.41, 10.04, 9.547], [5.132, 7.404, 11.974], [2.675, 5.5, 9.142], [4.224, 7.739, 10.713], [9.588, 5.492, 12.465], [0.435, -0.052, 19.885], [5.666, 2.89, 18.054], [2.17, 8.827, 21.704], [4.144, 7.403, 19.169], [7.447, 9.036, 18.246], [7.228, 7.469, 19.525], [9.169, 8.827, 21.702], [1.54, 1.607, 16.179], [2.278, 6.486, 19.292], [3.92, 8.501, 23.516], [0.141, 8.038, 15.798], [1.666, -0.111, 17.48], [7.47, -0.321, 19.934], [2.166, 0.854, 21.502], [0.379, 3.974, 17.963], [0.328, 4.965, 19.808], [3.971, 4.897, 19.763], [5.669, 3.575, 21.702], [7.424, 2.113, 19.57], [9.17, 3.579, 21.706], [5.631, 6.16, 19.444], [2.215, 1.436, 14.388], [3.919, 0.808, 23.457], [0.418, 6.06, 23.467], [3.921, 9.94, 21.986], [3.83, 2.124, 19.559], [7.42, 6.059, 23.462], [2.17, 3.579, 21.701], [8.951, 7.627, 17.739], [9.531, 2.566, 18.442], [3.863, -0.376, 19.8], [5.604, 1.152, 19.376], [0.422, 3.249, 23.516], [9.138, 10.137, 17.9], [5.669, 7.355, 23.092], [0.418, 9.942, 21.987], [7.58, 3.512, 18.127], [7.418, 3.249, 23.518], [0.366, 7.493, 19.409], [0.418, 8.503, 23.516], [9.167, 0.855, 21.506], [1.685, 2.469, 18.369], [3.684, 3.421, 17.94], [9.105, 5.066, 17.674], [0.85, 3.542, 16.051], [9.125, 0.904, 19.452], [9.12, 6.346, 19.369], [9.169, 7.355, 23.093], [9.17, 6.106, 21.508], [3.921, 6.059, 23.464], [5.669, 2.103, 23.092], [5.667, 0.854, 21.506], [0.419, 0.809, 23.459], [2.282, 0.752, 19.378], [7.418, 8.5, 23.517], [2.088, 7.679, 17.628], [5.667, 6.102, 21.509], [9.796, 6.592, 13.596], [9.169, 2.104, 23.092], [2.168, 7.356, 23.096], [2.184, 5.069, 17.855], [7.469, 4.879, 19.795], [0.42, 4.694, 21.993], [5.67, 8.825, 21.7], [3.92, 4.693, 21.991], [7.42, 0.808, 23.463], [0.337, 8.702, 17.64], [7.42, 4.691, 21.99], [2.168, 6.106, 21.511], [2.17, 2.104, 23.088], [7.421, 9.942, 21.989], [3.919, 3.25, 23.516], [0.472, 2.035, 13.178], [3.504, 1.876, 16.659], [6.646, 8.413, 16.472], [2.193, 6.138, 15.756], [9.847, 8.895, 13.901], [6.282, 5.692, 14.946], [4.508, 1.742, 14.553], [7.582, 8.404, 14.177], [8.341, 6.53, 15.638], [5.83, -0.183, 17.941], [6.134, 5.571, 17.517], [6.175, 9.776, 12.184], [4.232, 6.999, 16.039], [5.442, 10.032, 14.526], [5.159, 5.4, 13.046], [8.004, 2.72, 16.243], [4.036, 8.877, 17.374]]}, "run_times": ["melt and quench of 2 cells with the learned potential PET-MAD, 64 runs (161 atoms): 1,942 to 5,912 s each on 4 vCPUs (AMD EPYC, Intel Xeon).", "r²SCAN relaxation, 128 runs (161 atoms): 113 to 760 s each on 16 vCPUs (AMD EPYC, Intel Xeon).", "HSE06 single point, 4 runs (161 atoms): 579 to 783 s each on 16 vCPUs (AMD EPYC, Intel Xeon)."]}